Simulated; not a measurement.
{"formula": "ZrGeF6", "space_group": "P2/c", "property": "Seebeck coefficient against doping and temperature", "of": {"carriers": "holes"}, "method": {"name": "Boltzmann equation at a constant relaxation time, on r²SCAN's bands with spin–orbit coupling and without rVV10", "program": "The DFT code and BoltzTraP2 26.3.1", "known_error": "In our only tests with gaps over 1 eV in r²SCAN, on three oxides and TiCoSb, whose gaps reach 2.2 eV, it fell short of all 14 measured coefficients, typically by a third."}, "notes": ["BoltzTraP2 interpolated the bands from 134 k-points that symmetry leaves distinct, and misses further points near the edges by about 1 meV.", "Each mass is that of one parabolic band with as many holes and the same conductivity or Seebeck coefficient.", "The values without an axis are for grains of all orientations side by side. In so low a symmetry the axes are the conductivity's principal ones, which are found anew at each doping and temperature.", "While one sign of carrier conducts, the coefficient depends on how the relaxation time changes with energy, and not on its length. The second set of values has scattering in proportion to the density of states, which in doped crystals missed measurements by more, nearly always falling short, and sometimes had the wrong sign.", "Doping only moves the Fermi level in the static crystal's bands, which is crude at 10²¹ per cm³. Phonon drag and polarons are left out, and whether the crystal can be so doped or so heated isn't calculated.", "The remaining notes are on the crystal's structure and ground state.", "The gap of a halide in r²SCAN+rVV10 is typically 25 to 35% too narrow, by our tests."], "caution": "Some of these results are doubtful; see the notes after them.", "values": {"net_doping_per_cm3": [1e+18, 1e+19, 1e+20, 1e+21], "seebeck_coefficient_microvolt_per_K": {"300 K": [643, 446, 259, 114], "600 K": [753, 555, 358, 172], "900 K": [796, 598, 400, 205]}, "seebeck_coefficient_with_scattering_by_density_of_states_microvolt_per_K": {"300 K": [544, 347, 159, 30], "600 K": [664, 466, 271, 99], "900 K": [733, 535, 338, 153]}, "seebeck_coefficient_by_axis_microvolt_per_K": {"best conducting": {"300 K": [636, 439, 251, 108], "600 K": [750, 552, 356, 173], "900 K": [798, 599, 402, 208]}, "second": {"300 K": [655, 458, 272, 127], "600 K": [762, 564, 367, 178], "900 K": [799, 601, 403, 206]}, "third": {"300 K": [648, 451, 264, 114], "600 K": [749, 551, 354, 164], "900 K": [789, 591, 393, 197]}}, "conductivity_over_relaxation_time_1e18_per_ohm_m_s": {"300 K": [0.01, 0.1, 0.98, 7.5], "600 K": [0.0065, 0.065, 0.64, 5.5], "900 K": [0.0047, 0.047, 0.47, 4.2]}, "conductivity_over_relaxation_time_by_axis_1e18_per_ohm_m_s": {"best conducting": {"300 K": [0.017, 0.17, 1.6, 11], "600 K": [0.01, 0.1, 0.99, 8.3], "900 K": [0.0073, 0.073, 0.72, 6.5]}, "second": {"300 K": [0.0071, 0.07, 0.68, 5.7], "600 K": [0.005, 0.05, 0.49, 4.3], "900 K": [0.0037, 0.037, 0.37, 3.3]}, "third": {"300 K": [0.007, 0.07, 0.67, 5.4], "600 K": [0.0045, 0.045, 0.44, 3.8], "900 K": [0.0032, 0.032, 0.31, 2.8]}}, "fermi_level_below_the_valence_band_top_eV": {"300 K": [-0.12, -0.06, 0.0, 0.09], "600 K": [-0.33, -0.21, -0.09, 0.05], "900 K": [-0.56, -0.38, -0.2, -0.01]}, "conductivity_mass_in_electron_masses": {"300 K": [2.8, 2.8, 2.9, 3.8], "600 K": [4.3, 4.3, 4.4, 5.1], "900 K": [6.0, 6.0, 6.0, 6.7]}, "seebeck_mass_in_electron_masses": {"300 K": [3.2, 3.2, 3.4, 4.2], "600 K": [3.7, 3.7, 3.8, 3.8], "900 K": [3.5, 3.5, 3.5, 3.3]}, "highest_power_factor_over_relaxation_time_1e10_W_per_m_K2_s": {"300 K": 10, "600 K": 16, "900 K": 18}, "doping_at_that_power_factor_per_cm3": {"300 K": 7e+20, "600 K": 9e+20, "900 K": 1e+21}, "seebeck_coefficient_at_that_power_factor_microvolt_per_K": {"300 K": 136, "600 K": 178, "900 K": 205}, "gap_of_these_bands_eV": 4.84}, "structure": {"cell": {"a": 6.422, "b": 5.195, "c": 7.114, "beta": 118.74}, "sites": [["Zr", "2e", 0, 0.0363, 0.25], ["Ge", "2f", 0.5, 0.5902, 0.25], ["F", "4g", 0.105, 0.1963, 0.0173], ["F", "4g", 0.2424, 0.3112, 0.4174], ["F", "4g", 0.3256, 0.15, 0.8053]], "relaxed_in": "r²SCAN+rVV10", "starting_structure": "a guess, made by putting other elements into another crystal's structure, and relaxing or resizing it with learned potentials"}, "ground_state": {"method": "r²SCAN+rVV10", "program": "dft", "energy_above_hull_meV_per_atom": 18, "magnetic_order": "none"}, "notes_on_the_results": {"notes": ["The bands have a gap of 4.84 eV, against a gap of 4.84 eV without spin–orbit coupling.", "Within 0.3 eV of their top, the valence bands have maxima at the zone-boundary point k = (0.5, 0.5, 0) (one valley) and at Γ (one valley, 0.06 eV lower). Here k is in the reciprocal axes of the conventional cell. Valleys with a barrier of under 15 meV between them count as one.", "The highest power factor is sought among the dopings of 10¹⁷ to 10²¹ per cm³ that give the coefficient the carriers' own sign, and leave the Fermi level within 0.5 eV of the gap. At 900 K it is still rising at one of those limits.", "The remaining notes are on the crystal's structure and ground state.", "An estimate puts this formula's other structure higher. It rests on a stored DFT result in the DFT code's r²SCAN, shifted by a fit to the scale of the DFT code's r²SCAN+rVV10. Only the shift depends on a structure that a learned potential relaxed."]}, "run_times": {"this_property": ["r²SCAN single point (16 atoms, 48 k-points): 9 s on 4 vCPUs (AMD EPYC).", "r²SCAN single point (16 atoms, 192 k-points): 7 s on 16 vCPUs (AMD EPYC).", "r²SCAN single point with band energies (16 atoms, 48 k-points, bands at 104 k-points): 9 s on 16 vCPUs (AMD EPYC).", "r²SCAN single point with band energies (16 atoms, 48 k-points, bands at 18 k-points): 10 s on 4 vCPUs (AMD EPYC).", "r²SCAN+SOC single point with band energies, 2 runs (16 atoms, 48 k-points): 19 s (bands at 65 k-points) and 21 s (bands at 105 k-points) on 16 vCPUs (AMD EPYC).", "BoltzTraP2, band interpolation and Boltzmann transport (16 atoms, 8 bands, 134 irreducible k-points): 4 s on 4 vCPUs (AMD EPYC).", "BoltzTraP2, band interpolation and search for valleys (16 atoms, 8 bands, 134 irreducible k-points): 2 s on 4 vCPUs (AMD EPYC).", "Together these used 17 vCPU-minutes."]}}